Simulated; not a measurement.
{"step": "SiH2I2* → SiH2I* + I*", "covered_by": "CO*, 4 in the cell, or 3.6 a nm²", "face": "CoSi₂(111)", "about": "Part of a network of reactions for the thermal atomic layer deposition of CoSi2 on itself. The slab was cut from the crystal at rev-vdW-DF2's lattice (a = 5.349 Å), and is 10.7 Å thick, with its lowest 50% of atoms held and Si outermost. In rev-vdW-DF2 it had the lowest surface energy of 18 endings of 9 low-index faces that aren't polar, each in its smallest cell, at chemical potentials midway between those of the film's equilibria with its two neighbouring solids. In rev-vdW-DF2's tests of this slab with Cl, CO and an adatom, a finer k-mesh than the energies' moved an energy of adsorption by up to 0.02 eV (1.6%), a wider cell (where the site was the same) by 0.01 eV (1.2%), and more held layers by 0.09 eV (7.5%), where the percentages are of those energies' mean size.", "method": "Plane-wave PAW DFT in our DFT code. rev-vdW-DF2 made the structures and vibrations, from starts that learned potentials proposed, and r²SCAN+rVV10, optB88-vdW and RPBE are single points on those structures. optB88-vdW is close kin to rev-vdW-DF2, so their agreement shows little. RPBE has no dispersion, so it binds large fragments too weakly, to the slab and to each other. A star marks what is adsorbed. Energies are electronic, with no zero-point energy unless they say so. PET-MAD ran with D3 dispersion. The slab is Co36Si72, with its lowest 54 atoms held, in a cell of 1.12 nm² by 30 Å, with a dipole correction. Its k-mesh is 2×2 shifted for structures and 3×3 shifted for energies, which are extrapolated from a Gaussian smearing of 0.2 eV. Each energy had a search for lower electronic states. rev-vdW-DF2's also tested for a magnet, and the other methods have spin only where it found one. In a bond or a structure the slab's atoms are marked (s) and the layer's (l), and z is from the slab's highest atom under the layer alone. Atoms count as bonded within 1.22 times the sum of their covalent radii plus 0.1 Å, and hollows of different stacking aren't told apart. Wavenumbers are with the slab held still, so by the reduced mass the stretch of a bond to one of its atoms is too low, by up to about half where that atom is much the lighter. The layer is held still too, so the stretch of a heavy atom's bond to one of its light atoms can be several times too low. The layer's copies are spectators, and whatever the equation names is added to them. Every structure has that same count, which stay whole on the slab but are arranged anew, and its energy is taken against the layer alone, as its own search arranged it, which needn't be the lowest way. What is added can squeeze the spectators into the rest of a small cell, which can cost more than on a wide face at this coverage. Only a metal atom that is added, bare or in a complex, may bond to spectators, and not if one of its ligands is their like. Any other bond to one counts as another species, and so as another step. Whether such a layer would form, or last at a process's temperature, isn't tested here. Each reactant and product is at its lowest found, in a cell of its own with the whole layer. But SiH2I2* was sought by landing the free molecule, so a lower form may lie behind a barrier. A path may pass through such a form, and the values still count from the given one.", "the_layer_alone_in_rev-vdW-DF2": {"copies_by_their_bonds": {"C to 1 Co": 4}}, "search": "The learned potential PET-MAD began 18 scans and 40 guesses with the bonds half made, tried tops in 112 further arrangements of the spectators, and refined the lowest. DFT tried 2 of its lowest paths, and a lower one may exist. Moves between sites, of the spectators too, are taken to be faster than the step.", "known_errors": ["Against 15 barriers of small molecules on Ru, Rh, Ir and NiAl, derived from measurements (three are those of functionals that match molecular beams, one of them RPBE), the mean absolute error was 0.41 eV (46% of the mean size) in rev-vdW-DF2, 0.50 (55%) in r²SCAN+rVV10, 0.35 (39%) in optB88-vdW and 0.16 (18%) in RPBE. On average rev-vdW-DF2 put the 7 from the gas 0.56 eV (77%) too low, the 5 splittings on the surface 0.29 eV (31%) too low and the 3 recombinations 0.28 eV (22%) too high. In rev-vdW-DF2, 29 differences between them of over 0.2 eV (0.87 on average) were 58% off, and 86% had the right sign. So rev-vdW-DF2 missed our pass mark (0.2 eV and 25%, with differences under 50% off and 85% right in sign). RPBE met it. Trends between faces are barely tested. No measured case had a halogen, a precursor or a large ligand, or was on Mo or a silicide.", "That check is of clean faces. Among spectators only two values were checked, water's binding among O on Ru and CO's barrier to burning among O on Rh (with 0.44 of a layer, against the measured 0.5), and the mean absolute error was 0.18 eV (20% of the mean size) in rev-vdW-DF2, 0.33 (37%) in r²SCAN+rVV10, 0.18 (21%) in optB88-vdW and 0.27 (30%) in RPBE. These are too few for a pass.", "A lower arrangement may exist. A fragment that is no step's reactant has seldom had such a start.", "Of 161 random states and tops on covered faces, a search twice as long from another seed found one lower by over 0.1 eV for 29 (18%), by 1.12 eV at most, and only a higher one for 25. It found one for 1 of the 2 that had none.", "In 14 random cases with no spin in the narrower cells, VASP's r²SCAN+rVV10 gave the saddles' heights over their two ends within 0.008 eV of this program's on average (1.0% of their mean size), and 0.04 eV at worst."], "outcome": "The top is a saddle that was converged on DFT's forces, with a negative curvature along its mode. DFT relaxations from its two sides gave the structures before and after it. Those could stop at 0.05 eV/Å, so either may be a shelf and no true minimum.", "top_above_the_reactants_eV": {"covered": {"rev-vdW-DF2": 0.4, "r²SCAN+rVV10": 0.44, "optB88-vdW": 0.49, "RPBE": 0.53, "range": "0.13 eV, 28% of their mean size (0.09 eV without RPBE)"}, "clean": {"rev-vdW-DF2": 0.34, "r²SCAN+rVV10": 0.24, "optB88-vdW": 0.46, "RPBE": 0.57}}, "top_above_the_free_molecule_eV": {"covered": {"rev-vdW-DF2": -0.19, "r²SCAN+rVV10": -0.13, "optB88-vdW": -0.25, "RPBE": 0.87, "range": "1.12 eV, 311% of their mean size (0.12 eV without RPBE)", "signs": "differ, but only by RPBE's"}, "clean": {"rev-vdW-DF2": -0.19, "r²SCAN+rVV10": -0.29, "optB88-vdW": -0.17, "RPBE": 0.8}}, "top_above_the_products_eV": {"covered": {"rev-vdW-DF2": 1.11, "r²SCAN+rVV10": 1.45, "optB88-vdW": 1.0, "RPBE": 0.78, "range": "0.67 eV, 62% of their mean size (0.45 eV without RPBE)"}, "clean": {"rev-vdW-DF2": 1.67, "r²SCAN+rVV10": 1.81, "optB88-vdW": 1.61, "RPBE": 1.6}}, "reaction_energy_eV": {"covered": {"rev-vdW-DF2": -0.71, "r²SCAN+rVV10": -1.01, "optB88-vdW": -0.51, "RPBE": -0.26, "range": "0.75 eV, 120% of their mean size (0.50 eV without RPBE)", "signs": "agree"}, "clean": {"rev-vdW-DF2": -1.33, "r²SCAN+rVV10": -1.57, "optB88-vdW": -1.15, "RPBE": -1.03}}, "rise_of_the_top_from_the_clean_face_eV": {"rev-vdW-DF2": 0.0, "r²SCAN+rVV10": 0.16, "optB88-vdW": -0.08, "RPBE": 0.06, "range": "0.24 eV, of values near zero (0.24 eV without RPBE)", "signs": "differ"}, "rates": {"about": "By transition-state theory, at kT/h over the highest in free energy of the top and the two sides, with no tunnelling, diffusion or count of equivalent paths. Where two fragments meet, a constant is per site, and is to be multiplied by both coverages. The adsorbate's atoms vibrate harmonically on a rigid slab, with imaginary modes and those under 50 cm⁻¹ raised to that, which understates the entropy of what is loosely bound. They leave out the layer's own vibrations and the entropy of its arrangements.", "°C": [200, 300, 400], "forward": {"rev-vdW-DF2_zero_point_change_to_the_top_eV": -0.04, "rev-vdW-DF2_prefactor_over_the_top_at_300_°C_per_s": "1.2e+12", "log10_rate_constant_per_s": {"rev-vdW-DF2": [8.2, 8.9, 9.4], "r²SCAN+rVV10": [7.9, 8.6, 9.1], "optB88-vdW": [7.3, 8.1, 8.7], "RPBE": [6.9, 7.8, 8.5], "range": [1.3, 1.1, 0.9], "range_without_RPBE": [0.9, 0.8, 0.7]}}, "backward": {"rev-vdW-DF2_zero_point_change_to_the_top_eV": -0.02, "rev-vdW-DF2_prefactor_over_the_top_at_300_°C_per_s": "2.1e+12", "log10_rate_constant_per_s": {"rev-vdW-DF2": [0.7, 2.8, 4.2], "r²SCAN+rVV10": [-2.9, -0.2, 1.7], "optB88-vdW": [2.0, 3.8, 5.0], "RPBE": [4.2, 5.6, 6.6], "range": [7.1, 5.8, 4.9], "range_without_RPBE": [4.9, 4.0, 3.3]}}, "from_the_gas": {"about": "Of an ideal gas that is trapped at every collision, and then either leaves or takes this step, on 15 sites a nm². It assumes a free way to where the path begins, which may be a ready hole in the layer, so the real chance may be orders of magnitude lower.", "collisions_per_site_and_s_at_10_Pa": [4800.0, 4400.0, 4000.0], "log10_chance_per_collision_if_the_way_in_is_free": {"rev-vdW-DF2": [-2.9, -3.1, -3.2], "r²SCAN+rVV10": [-3.5, -3.6, -3.7], "optB88-vdW": [-2.3, -2.6, -2.8], "RPBE": [-14.1, -12.4, -11.1], "range": [11.8, 9.8, 8.3], "range_without_RPBE": [1.2, 1.0, 0.9]}}}, "in_rev-vdW-DF2": {"apart": {"SiH2I2*": "no bond to the slab", "I*": "I to 1 Co and 1 Si", "SiH2I*": "Si to 1 Co and 2 Si; I to 1 Si"}, "along_the_path": {"before": {"eV_against_the_top_on_the_structures_mesh": -0.3, "parting_Si2–I5_Å": 2.48, "bonded": "no bond to the slab"}, "top": {"eV_against_the_top_on_the_structures_mesh": 0.0, "parting_Si2–I5_Å": 2.63, "bonded": "Si to 1 Si; I to 1 Si"}, "after": {"eV_against_the_top_on_the_structures_mesh": -0.78, "parting_Si2–I5_Å": 3.81, "bonded": "Si to 1 Si; I to 1 Si"}}, "at_the_top": {"bonds_to_the_slab_Å": {"Si2–Si(s)": [2.8], "I5–Si(s)": [2.9]}, "own_bonds_Å": {"I1–Si2": 2.46, "Si2–H3": 1.53, "Si2–H4": 1.49, "Si2–I5": 2.63}, "bader_charge_e": -0.06, "bader_charges_e": {"I1": -0.48, "Si2": 1.94, "H3": -0.57, "H4": -0.59, "I5": -0.36}, "work_function_eV": {"the_layer_alone": 5.38, "with_it": 5.29}, "wavenumbers_cm-1": "93i 20 24 30 46 68 146 188 341 574 676 698 740 1718 2134", "to_the_nearest_spectators_Å": ["Si2–C(l) 3.85", "I1–O(l) 4.13", "I5–O(l) 4.22"], "structure_Å": "I1 0.00 0.00 4.11; Si2 -1.12 1.43 2.45; H3 -1.62 0.38 1.47; H4 -0.63 2.81 2.74; I5 -3.64 2.04 2.92; Si(s) 0.28 1.77 0.05; Si(s) -3.46 1.88 0.03; C(l) 2.28 2.93 1.47; O(l) -1.48 -3.56 2.64; O(l) -3.34 6.25 2.62"}}, "notes": ["In RPBE the reactant lies above the free molecule at this structure, so barriers and rates from that state mean little there."], "doubts": ["The barrier to getting through the layer from the gas has no estimate here, and may be what limits this step."], "run_times": ["a search for a fragment's layers with the learned potential PET-MAD (144 atoms): 5,457 s on 16 vCPUs (AMD EPYC).", "anneals by molecular dynamics, and relaxations with a learned potential, and not DFT (116 atoms): 148 s on one shared H100.", "relaxations with a learned potential, and not DFT (116 atoms): 1 s on one shared H100.", "rev-vdW-DF2 relaxation of a slab in our DFT code, 4 runs (116 atoms): 117 to 170 s each on 16 vCPUs (AMD EPYC, Intel Xeon).", "rev-vdW-DF2 single point on a slab in our DFT code, with a search for lower electronic states, 4 runs (116 to 121 atoms): 44 to 869 s each on 16 vCPUs (AMD EPYC, Intel Xeon).", "a search for a fragment's poses with the learned potential PET-MAD (113 atoms): 597 s on 16 vCPUs (AMD EPYC).", "a search for a step's saddles with the learned potential PET-MAD, 2 runs (113 to 121 atoms): 3,750 to 5,573 s each on 16 vCPUs (AMD EPYC).", "a search for a fragment's poses among spectators with the learned potential PET-MAD (121 atoms): 418 s on 16 vCPUs (AMD EPYC).", "rev-vdW-DF2 search for a saddle and its ends in our DFT code, with the learned potential PET-MAD choosing the steps (121 atoms): 880 s on 16 vCPUs (AMD EPYC).", "r²SCAN+rVV10 single point on a slab in our DFT code, with a search for lower electronic states, 2 runs (116 to 121 atoms): 325 to 807 s each on 16 vCPUs (Intel Xeon).", "optB88-vdW single point on a slab in our DFT code, with a search for lower electronic states, 2 runs (116 to 121 atoms): 108 to 160 s each on 16 vCPUs (AMD EPYC, Intel Xeon).", "RPBE single point on a slab in our DFT code, with a search for lower electronic states, 2 runs (116 to 121 atoms): 39 to 76 s each on 16 vCPUs (AMD EPYC, Intel Xeon).", "rev-vdW-DF2 force constants of an adsorbate by finite differences in our DFT code (121 atoms): 552 s on 16 vCPUs (AMD EPYC)."]}